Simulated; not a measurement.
{"formula": "GdNi5", "space_group": "P6/mmm", "property": "magnetic ground state among collinear orders", "method": {"name": "r²SCAN", "program": "dft", "known_error": "On metals of V to Ni other than oxides and halides in our tests, it told rightly whether a magnet has a net moment or is an antiferromagnet in 82 of 96, made strong magnets' net moments 14% too large on average, and gave moments to 13 of 22 that have no magnetic order. Its competing phases and elements may have used one too. Put on one zero, their energies agreed within 0.13 meV per atom in nine of ten, but about one magnetic run in fifty ended in another state."}, "notes": ["The moments are spins alone, and a site's is that within a sphere whose radius is about 0.4 of its atom's shortest bond.", "A label such as Ni1 counts that element's sites, in the structure's order.", "The polarisation is averaged over about 0.1 eV.", "Moments that are too large can reverse the polarisation's sign, as they do in iron.", "In our tests r²SCAN made most magnetic metals' net moments too large, a few by over half. A weak moment can be several times too large, and even a large one may not be real."], "caution": "Some of these results are doubtful; see the notes after them.", "values": {"magnetic_order": "ferrimagnetic", "kind_of_order_is_decided_in_this_method": true, "net_moment_μB_per_formula_unit": 5.19, "magnetisation_T": 0.76, "site_moments_μB": {"Gd": 7.09, "Ni1": -0.43, "Ni2": -0.54}, "spin_polarisation_at_fermi_level_percent": 56, "list_of_orders": [{"order": "the ground state's order (spins opposed in none of the Ni2–Ni2 pairs at 3.92 Å and all of the Gd–Ni1 pairs at 2.81 Å)", "energy_meV_per_magnetic_atom": -18.4}, {"order": "parallel spins", "energy_meV_per_magnetic_atom": 0}, {"order": "spins opposed in all of the Ni2–Ni2 pairs at 3.92 Å (0.3 μB on only 3/5 of the Ni)", "energy_meV_per_magnetic_atom": 25}]}, "measured": ["The measured magnetic order of its Gd atoms is ferromagnetic, at low temperature (quoted by Hen et al., arXiv:1407.6825, 2014).", "A real order can be non-collinear, or repeat over a longer distance than any of the few arrangements that are calculated.", "Measured: saturation moment per atom 1.02 μB (CaCu5 type, 1.4 K).", "Measured: saturation moment per atom 1.087 μB (polycrystal, 2 K, SQUID magnetometry up to 7 T).", "Measured: saturation moment per atom 1.02 μB (CaCu5 type).", "Measured: saturation moment per atom 1.13 μB.", "Measured: saturation moment per atom 1.033 μB."], "structure": {"cell": {"a": 4.859, "c": 3.917}, "sites": [["Gd", "1a", 0, 0, 0], ["Ni", "2c", "1/3", "2/3", 0], ["Ni", "3g", 0.5, 0, 0.5]], "relaxed_in": "r²SCAN", "starting_structure": "a measured one from the Crystallography Open Database"}, "ground_state": {"method": "r²SCAN", "program": "dft", "energy_above_hull_meV_per_atom": 0}, "notes_on_the_results": {"notes": ["By their coarse meshes of k-points, the list's energies can be several meV off.", "Spins are parallel out to 2.43 Å, and opposed in all of the Gd–Ni2 pairs at 3.12 Å and in none of the Gd–Gd pairs at 3.92 Å. That leaves out the Ni atoms with smaller moments.", "This is the lowest state found from 15 collinear starts. The list's distances and energies, per magnetic atom, are from rougher runs with fewer k-points, on the structure relaxed from parallel spins. With the full k-points, and relaxed only where that promised a gain, this state lies 18.3 meV per magnetic atom below parallel spins. Relaxing this order promised next to no gain, so its structure is the one to which the parallel start relaxed. The atoms that count as magnetic here are all of the Gd and 3/5 of the Ni."]}}